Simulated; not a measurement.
{"formula": "CoPt2", "space_group": "Cmcm", "property": "electric field gradients and quadrupole couplings", "method": {"name": "r²SCAN", "program": "dft", "known_error": "These runs use the DFT code's usual PAW data, as the ground state did."}, "notes": ["The gradients are for atoms at rest. Vzz is the tensor's principal value of largest size. A coupling is the size of eQVzz/h, for the isotope's tabulated quadrupole moment Q (Stone, IAEA, INDC(NDS)-0833, 2021). A site's number counts its element's sites in the structure's order.", "Spin–orbit coupling is left out, which can move the gradients at and beside Pt. In our tests it moved some heavy elements' by next to nothing, and Bi's in Bi₂Se₃ by over half.", "The gradients are those of the magnetic state, whose order, uneven filling of the orbitals or slight distortion can give a site a gradient or an asymmetry that the structure's symmetry forbids. Where it makes a site's atoms differ, the largest is given. An NQR line leaves out the hyperfine field of that order, which would split it.", "The remaining notes are on the crystal's structure and ground state.", "r²SCAN puts the magnetic metals Cr, Fe and Co too low in energy beside many of their compounds, so one that has been made can seem unstable, most of all where that element is among its competing phases.", "A non-collinear magnetic order, of which none was calculated, may be lower.", "r²SCAN can give a metal moments that are too large, or that the real one lacks, and can choose the wrong order."], "caution": "Some of these results are doubtful; see the notes after them.", "structure": {"cell": {"a": 3.816, "b": 11.426, "c": 3.909}, "sites": [["Co", "4c", 0, 0.0809, 0.25], ["Pt", "4c", 0, 0.4207, 0.25], ["Pt", "4c", 0, 0.7446, 0.25]], "relaxed_in": "r²SCAN", "starting_structure": "a calculated one from the Alexandria database"}, "values": {"sites": {"Co": {"Vzz_1e21_V_per_m2": -3.63, "asymmetry": 0.34, "isotope": "59Co", "quadrupole_coupling_size_MHz": 36.9, "highest_NQR_line_MHz": 7.8}, "Pt1": {"Vzz_1e21_V_per_m2": 6.55, "asymmetry": 0.26, "Vzz_axis": "along a"}, "Pt2": {"Vzz_1e21_V_per_m2": 3.23, "asymmetry": 0.26, "Vzz_axis": "along b"}}}, "ground_state": {"method": "r²SCAN", "program": "dft", "energy_above_hull_meV_per_atom": 29, "magnetic_order": "ferromagnetic", "kind_of_order_is_decided_in_this_method": false}, "notes_on_the_results": {"notes": ["The gradient at Pt1 and Pt2 is what is left of large parts that cancel.", "At Co, a coarser mesh of k-points may change the gradient by up to a quarter, or by 0.04 × 10²¹ V/m² where it is small.", "We haven't compared a gradient at Pt1 and Pt2 with measurement, so the known error doesn't cover it.", "The remaining notes are on the crystal's structure and ground state.", "The crystal lies 29 meV per atom above another structure of this formula, one from Alexandria in space group I4/mmm.", "The magnetic order is undecided, since the lowest states are too close to rank with confidence."]}, "run_times": {"this_property": ["r²SCAN single point with electric field gradients (6 atoms, 4,500 k-points, spin-polarised): 1.9 min on 16 vCPUs (Intel Xeon).", "r²SCAN single point with electric field gradients on a coarser k-mesh as a check (6 atoms, 2,112 k-points, spin-polarised): 1.8 min on 4 vCPUs (Intel Xeon).", "Together these used 38 vCPU-minutes."]}}